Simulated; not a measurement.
{"formula": "Li2PbRuF8", "space_group": "C2/m", "property": "band gap", "method": {"name": "HSE06, without phonons or spin–orbit coupling", "program": "dft", "known_error": "In our one test on a magnet of a 4d or 5d metal HSE06's gap was about 2 eV wider than the measured one, and in 44 magnetic insulators of 3d metals it missed by 0.7 eV on average."}, "notes": ["Whether the gap is direct is judged in the zone of the magnetic cell, which is twice as large as the crystal's primitive cell and folds its bands.", "Excitations within a partly filled d shell can absorb light far below this gap.", "Spin–orbit coupling, which is left out, may change this gap.", "The remaining notes are on the crystal's structure and ground state.", "The magnetic orders were compared without spin–orbit coupling, which is strong on Ru, and can change which is lowest.", "r²SCAN can choose the wrong magnetic order, or give one to a crystal that really has none."], "caution": "The crystal's structure or ground state is in some doubt; see the notes after the results.", "values": {"band_gap_eV": 2.64, "gap_type": "direct", "least_direct_gap_eV": 2.64, "band_gap_with_spin_orbit_eV": null}, "structure": {"cell": {"a": 7.292, "b": 6.198, "c": 7.181, "beta": 97.73}, "sites": [["Li", "4i", 0.4698, 0, 0.7934], ["Pb", "2a", 0, 0, 0], ["Ru", "2c", 0, 0, 0.5], ["F", "4i", 0.2575, 0, 0.5316], ["F", "4i", 0.3277, 0, -0.0038], ["F", "8j", -0.0065, 0.2144, 0.298]], "relaxed_in": "r²SCAN", "starting_structure": "a calculated one from the Alexandria database"}, "ground_state": {"method": "r²SCAN", "program": "dft", "energy_above_hull_meV_per_atom": 71, "band_gap_eV": 0.98, "band_gap_with_spin_orbit_eV": 0.98, "magnetic_order": "antiferromagnetic", "kind_of_order_is_decided_in_this_method": false}, "notes_on_the_results": {"notes": ["HSE06 with spin–orbit coupling isn't set up here for magnets. The change that the coupling makes in r²SCAN would leave a gap of 2.64 eV, but what it does to this partly filled shell there needn't hold in HSE06.", "The remaining notes are on the crystal's structure and ground state.", "The magnetic order is undecided, since the lowest states are too close to rank with confidence.", "The gap depends on the order: in r²SCAN and on the same k-points, another state, with a net moment of 2.0 μB per formula unit, has a gap that is 0.23 eV narrower."]}, "run_times": {"this_property": ["HSE06 single point with band energies (24 atoms, 30 k-points, bands at 5 k-points, spin-polarised): 46 s on 16 vCPUs (AMD EPYC)."]}}